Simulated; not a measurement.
{"formula": "(C6H12N10)Cl2", "space_group": "P-1", "property": "spin–orbit splittings at the band edges", "method": {"name": "r²SCAN with spin–orbit coupling", "program": "dft", "known_error": "In our tests on 11 semiconductors with no atom heavier than tellurium, r²SCAN's split-off energies were typically 5% under the measured ones (in Carrier and Wei, arXiv:cond-mat/0403409), while its gaps are usually too narrow, and its spin splittings have had only one test against measurement (Sakano et al., arXiv:1205.3005)."}, "notes": ["The bands, and so the gap, were made self-consistent with spin–orbit coupling, with no atom moved.", "The crystal has an inversion, which with time reversal keeps every level twofold, so no band's spins are split.", "Coordinates of k are in the reciprocal axes of the conventional cell.", "The remaining notes are on the crystal's structure and ground state.", "In a crystal of molecules, the gap in r²SCAN+rVV10 was typically 35 to 45% narrower than by G₀W₀ in our tests."], "structure": {"cell": {"a": 6.079, "b": 7.074, "c": 7.462, "alpha": 70.4, "beta": 82.5, "gamma": 86.38}, "sites": [["C", "2i", 0.0546, 0.2016, 0.2181], ["C", "2i", 0.2431, 0.64, 0.9063], ["C", "2i", 0.447, 0.5258, 0.9212], ["H", "2i", 0.1687, 0.1448, 0.957], ["H", "2i", 0.1993, 0.1578, 0.459], ["H", "2i", 0.1779, 0.486, 0.6203], ["H", "2i", 0.3087, 0.7005, 0.5009], ["H", "2i", 0.3419, 0.0495, 0.2967], ["H", "2i", 0.4881, 0.5215, 0.1998], ["N", "2i", 0.0468, 0.1929, 0.0429], ["N", "2i", 0.1298, 0.6931, 0.7455], ["N", "2i", 0.1348, 0.7073, 0.0371], ["N", "2i", 0.1654, 0.6388, 0.5814], ["N", "2i", 0.2068, 0.1278, 0.3339], ["Cl", "2i", 0.3756, 0.1545, 0.7069]], "relaxed_in": "r²SCAN+rVV10", "starting_structure": "a measured one from the Crystallography Open Database"}, "values": {"r²SCAN_gap_without_the_coupling_eV": 2.22, "r²SCAN_gap_with_the_coupling_eV": 2.22, "valence_top_at": "near k = (0.46, −0.46, 0)", "conduction_bottom_at": "zone-boundary point k = (0, 0.5, 0.5)", "valence_spin_splitting_meV": 0, "valence_spin_splitting_coefficient_α_eV_Å": 0, "conduction_spin_splitting_meV": 0, "conduction_spin_splitting_coefficient_α_eV_Å": 0}, "ground_state": {"method": "r²SCAN+rVV10", "program": "dft", "energy_above_hull_meV_per_atom": 225, "magnetic_order": "none"}, "notes_on_the_results": {"notes": ["Without the coupling, neither edge is a threefold level that lies clear of the other bands, so no split-off energy is given."]}, "run_times": {"this_property": ["r²SCAN single point (30 atoms, 36 k-points): 12 s on 4 vCPUs (Intel Xeon 6975P-C).", "r²SCAN single point (30 atoms, 144 k-points): 11 s on 16 vCPUs (AMD EPYC).", "r²SCAN single point with band energies, 3 runs (30 atoms, 36 k-points): from 6 s (bands at 30 k-points) to 9 s (bands at 77 k-points) on 16 vCPUs (AMD EPYC), summing to 24 s.", "r²SCAN+SOC single point with band energies (30 atoms, 36 k-points, with a search for the band edges over many further k-points): 16 s on 16 vCPUs (AMD EPYC).", "Together these used 14 vCPU-minutes."]}}